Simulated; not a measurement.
{"formula": "C5H12MgN2O9", "space_group": "P-1", "property": "band gap", "method": {"name": "HSE06, without phonons or spin–orbit coupling, but for the values that name the coupling", "program": "dft", "known_error": ""}, "notes": ["Coordinates of k are in the reciprocal axes of the conventional cell."], "values": {"band_gap_eV": 3.79, "gap_type": "indirect, but nearly direct", "valence_top_at": "zone-boundary point k = (0, 0, 0.5)", "conduction_bottom_at": "zone-boundary point k = (0, 0.5, 0.5)", "least_direct_gap_eV": 3.8, "least_direct_gap_at": "zone-boundary point k = (0, 0, 0.5)", "band_gap_with_spin_orbit_eV": 3.79}, "structure": {"cell": {"a": 6.93, "b": 8.279, "c": 10.063, "alpha": 80.31, "beta": 71.08, "gamma": 66.12}, "sites": [["N", "2i", 0.2433, 0.317, 0.1408], ["N", "2i", 0.2574, 0.4123, 0.9062], ["H", "2i", 0.1413, 0.6927, 0.5153], ["H", "2i", 0.1657, 0.6929, 0.6676], ["H", "2i", 0.1888, 0.9271, 0.5486], ["H", "2i", 0.2262, 0.7369, 0.0796], ["H", "2i", 0.2349, 0.839, 0.2522], ["H", "2i", 0.2487, 0.996, 0.13], ["H", "2i", 0.2738, 0.3835, 0.8063], ["H", "2i", 0.3085, 0.024, 0.5932], ["H", "2i", 0.3263, 0.3645, 0.5388], ["H", "2i", 0.3345, 0.8622, 0.7899], ["H", "2i", 0.3369, 0.0391, 0.8285], ["H", "2i", 0.5081, 0.3619, 0.6017], ["Mg", "2i", 0.2614, 0.1395, 0.3256], ["C", "2i", 0.2361, 0.477, 0.161], ["C", "2i", 0.2405, 0.497, 0.307], ["C", "2i", 0.2346, 0.6099, 0.0597], ["C", "2i", 0.2517, 0.2835, 0.0119], ["C", "2i", 0.2517, 0.5762, 0.9217], ["O", "2i", 0.0864, 0.7626, 0.5991], ["O", "2i", 0.2322, 0.6408, 0.3374], ["O", "2i", 0.2556, 0.9513, 0.2261], ["O", "2i", 0.2558, 0.3627, 0.3901], ["O", "2i", 0.2609, 0.0131, 0.5148], ["O", "2i", 0.2538, 0.1401, 0.9852], ["O", "2i", 0.2638, 0.681, 0.8166], ["O", "2i", 0.3543, 0.3805, 0.6243], ["O", "2i", 0.3924, 0.957, 0.7521]], "relaxed_in": "r²SCAN+rVV10", "starting_structure": "a measured one from the Crystallography Open Database"}, "ground_state": {"method": "r²SCAN+rVV10", "program": "dft", "energy_above_hull_meV_per_atom": 76, "band_gap_eV": 2.97, "magnetic_order": "none"}, "notes_on_the_results": {"notes": ["Spin–orbit coupling doesn't change the gap in r²SCAN on this structure, and so is taken not to change HSE06's."]}, "run_times": {"this_property": ["HSE06 single point with band energies (58 atoms, 24 k-points, bands at 4 k-points): 33 s on 32 vCPUs (Intel Xeon).", "r²SCAN single point, 2 runs (58 atoms): 15 s (24 k-points) and 35 s (90 k-points) on 16 vCPUs (Intel Xeon).", "r²SCAN single point with band energies, 2 runs (58 atoms, 24 k-points): 13 s (bands at 94 k-points) and 15 s (bands at 29 k-points) on 16 vCPUs.", "r²SCAN+SOC single point with band energies (58 atoms, 24 k-points, with a search for the band edges over many further k-points): 47 s on 16 vCPUs (Intel Xeon).", "Together these used 51 vCPU-minutes.", "Of these, the runs added for a study of the band edges with spin–orbit coupling (methods run: r²SCAN, r²SCAN+SOC) used 33 vCPU-minutes.", "A calculation may also rest on runs that weren't added for it."]}}